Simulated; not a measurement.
{"formula": "BaCaBi4O8", "space_group": "R3m", "property": "refractive index and optical absorption", "method": {"name": "r²SCAN by independent particles, moved to HSE06's gap, without excitons, local fields, phonons or spin–orbit coupling", "program": "dft", "known_error": "In our tests on 54 crystals with direct gaps over 1.2 eV, it missed the refractive index measured below the gap by 3% on average, while Abbe numbers were about a quarter too high, and absorption near the edge was often only half the measured."}, "notes": ["If p, d or f levels of Bi form a band edge, spin–orbit coupling mixes them, which can brighten a weak or forbidden transition, though not one that parity forbids, and can shrink the spread between polarisations.", "The onsets share the error of HSE06's gap. In our tests on 56 compounds of Tl, Pb or Bi, HSE06 without spin–orbit coupling missed the measured gap by 0.5 eV on average, and was usually too wide.", "The remaining notes are on the crystal's structure and ground state.", "The gap in r²SCAN is typically 20 to 30% too narrow, by our tests.", "With spin–orbit coupling a gap in r²SCAN is usually too narrow, so it needn't be nearer the real one than the gap without."], "caution": "Some of these results are doubtful; see the notes after them.", "values": {"refractive_index_at_long_wavelengths": 2.3, "electronic_permittivity": 5.3, "refractive_index_at_589_nm": 2.46, "refractive_index_at_589_nm_by_polarisation": {"across c": 2.44, "along c": 2.49}, "birefringence_at_long_wavelengths": 0.002, "birefringence_at_589_nm": 0.046, "abbe_number": null, "onset_of_direct_absorption_at_1_per_μm_eV": 2.63, "onset_above_band_gap_eV": 0.52, "onset_of_direct_absorption_at_10_per_μm_eV": 3.48, "direct_absorption_at_589_nm_per_μm": 0, "efficiency_of_an_ideal_solar_cell_0.5_μm_thick_by_direct_absorption_percent": 7.6}, "structure": {"cell": {"a": 7.097, "c": 17.643}, "sites": [["Ba", "3a", 0, 0, 0], ["Ca", "3a", 0, 0, 0.3725], ["Bi", "3a", 0, 0, 0.7525], ["Bi", "9b", 0.1649, 0.8351, 0.2084], ["O", "3a", 0, 0, 0.1453], ["O", "3a", 0, 0, 0.6288], ["O", "9b", 0.1555, 0.8445, 0.4518], ["O", "9b", 0.191, 0.809, 0.9438]], "relaxed_in": "r²SCAN", "starting_structure": "a calculated one from the Alexandria database"}, "ground_state": {"method": "r²SCAN", "program": "dft", "energy_above_hull_meV_per_atom": 129, "magnetic_order": "none"}, "notes_on_the_results": {"notes": ["Every transition is moved up by 0.54 eV, which makes the least direct gap 2.62 eV, as in HSE06. The band gap in HSE06 is 2.10 eV, and without phonons nothing is absorbed between the two.", "The transition across r²SCAN's least direct gap, at Γ, is weak: its Kane energy 2|p|²/m is 0.33 eV, as a mean over polarisations (0.00 across c and 1.0 along c). The first transition at that point whose mean Kane energy is 1 eV or more lies 1.92 eV higher.", "Some polarisation reaches 1 per μm at 2.62 eV, and at 2.71 eV all of them do, a spread of 0.08 eV. By axis, it is first reached at 2.71 eV across c and 2.62 eV along c.", "Up to 10 eV, the mean ε₂, smoothed by 0.1 eV, has peaks of 4.4 at 4.2 eV, 6.9 at 5.4 eV, 6.0 at 7.2 eV and 5.4 at 8.0 eV.", "The mean index rises by 0.1988 from 656 to 486 nm, for an Abbe number of 7.3, which doesn't count, since the crystal absorbs at or near those wavelengths.", "Sunlight (AM1.5G) offers 12.4 mA/cm² above the band gap of 2.10 eV, of which a film 500 nm thick on a mirror, with no reflection at its front, absorbs 4.7 by direct transitions. With only the radiative loss of a perfect absorber with that gap, a film's efficiency would be 7.6%. With so indirect a gap a real film also absorbs with a phonon's help, as silicon does, and could be far more efficient.", "Spin–orbit coupling, which is left out, narrows the least direct gap by 0.40 eV, and may move the onsets by as much. A solar cell's efficiency could be far from this one."]}, "run_times": {"this_property": ["HSE06 single point with band energies (14 atoms, 50 k-points, bands at 2 k-points): 35 s on 16 vCPUs (AMD EPYC).", "r²SCAN single point with independent-particle optics (14 atoms, 4×4×4 k-mesh, 125 bands, k·p interpolation between the k-points): 46 s on 4 vCPUs (AMD EPYC).", "r²SCAN single point with independent-particle optics (14 atoms, 4×4×4 k-mesh, 1 k-point for the optics, 33 empty bands): 21 s on 4 vCPUs (AMD EPYC).", "Together these used 14 vCPU-minutes."]}}